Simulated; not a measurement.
{"formula": "MgNiGa", "space_group": "Imma", "property": "orbital make-up of the electronic states", "method": {"name": "r²SCAN, with Löwdin's projections of the states", "program": "our DFT code", "known_error": "In our tests on 61 crystals, our DFT code and VASP agreed within 0.05 eV on a centre and 1 point on a share nine times in ten, but another choice of orbitals often changes a share by 10 to 60% of itself, and typically moves a centre by 0.1 eV, or by 0.3 for an early metal's d and 0.7 for a metal's p."}, "notes": ["Our DFT code projects the states on free atoms' orbitals, made orthogonal by Löwdin's method, and our own script averages over energy, so counts and shares are approximate.", "A shell's centre is the mean energy of the middle 80% of its filled states, over all its element's atoms, and its marks are the means around their 10% and 90% points. Its count includes its share of the bonds, so a formally empty shell has one too.", "Energies are from the Fermi level, and states are counted down to −12 eV, or −17 for Ga 4s and Ga 4p. A shell may have gaps between its marks, so its centre is a mean and needn't be a level. Weight in a distant band can pull a mark far out, and the centre too.", "Densities of states are of both spins, and are converged to about 5%, except beside narrow peaks and in dips. Those at the Fermi level are averaged over about 0.1 eV, so beside a steep edge they take in its tail.", "The rest of the states lies in shells that aren't named, such as most elements' outer s, or in no orbital, as between the atoms. Most metals' empty p shells aren't projected on, so their neighbours' counts and shares take in part of that weight."], "structure": {"cell": {"a": 5.051, "b": 5.072, "c": 6.747}, "sites": [["Mg", "4e", 0, 0.25, 0.6357], ["Ni", "4a", 0, 0, 0], ["Ga", "4c", 0.25, 0.25, 0.25]], "relaxed_in": "r²SCAN", "starting_structure": "a calculated one from the Open Quantum Materials Database"}, "values": {"filled_shells": {"Ni 3d": {"electrons_per_atom": 9.0, "centre_eV": -1.9, "lower_mark_eV": -3.2, "upper_mark_eV": -0.9}, "Ga 4s": {"electrons_per_atom": 1.2, "centre_eV": -7.33, "lower_mark_eV": -10.1, "upper_mark_eV": -3.0}, "Ga 4p": {"electrons_per_atom": 3.0, "centre_eV": -3.75, "lower_mark_eV": -7.6, "upper_mark_eV": -0.8}}, "states_at_the_fermi_level_per_eV_per_atom": 0.29, "mean_states_per_eV_per_atom_in_ranges_from_the_fermi_level": {"−1.5 to 0 eV": 0.81, "−0.3 to 0 eV": 0.36, "0 to 0.3 eV": 0.34, "0 to 1.5 eV": 0.27}, "shares_at_the_fermi_level_percent": {"Ni 3d": 44, "Ga 4p": 38, "Ga 4s": 3, "the rest": 15}, "states_at_the_fermi_level_per_eV_per_atom_of_its_element": {"Ni 3d": 0.38, "Ga 4s": 0.029, "Ga 4p": 0.33}}, "ground_state": {"method": "r²SCAN", "program": "our DFT code", "energy_above_hull_meV_per_atom": 15, "magnetic_order": "none"}, "notes_on_the_results": {"notes": ["Within 1.5 eV of the Fermi level the density of states, per eV and atom and averaged over about 0.1 eV, is highest (1.71) at −1.05 eV. It stays above half of that from −2.58 to −0.88 eV, which reaches beyond those 1.5 eV. Within 1.5 eV of the Fermi level it is lowest (0.21) at +0.95 eV.", "The remaining notes are on the crystal's structure and ground state.", "The crystal lies 15 meV per atom above another structure of this formula, one from our own calculations in space group Cmcm."]}, "run_times": {"this_property": ["Our DFT code, r²SCAN single point with density of states (6 atoms, 10×10×10 k-mesh, 18×18×18 k-mesh for the density of states): 20 s on 16 vCPUs (AMD EPYC)."]}}